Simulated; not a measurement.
{"conductor": "Ir (fcc)", "space_group": "Fm-3m (225)", "shape": "a free-standing (111) film", "atoms_in_the_bare_cut's_repeat": "Ir3", "cover_on_the_upper_face": "F", "nominal_thickness_nm_at_r²SCAN's_lattice": 0.67, "series": ["The (111) films of Ir (fcc), with F on the upper face", "Covers on the 0.67 nm (111) film of Ir (fcc)"], "about": "The ballistic conductance counts the channels that are open along the current, with the atoms at rest. It's the most that this perfect periodic structure could pass, with ideal contacts, and isn't a resistivity: a real line conducts far less once it's longer than a mean free path, and roughness can scatter its surface's states most.", "method": "Plane-wave PAW DFT in VASP, in r²SCAN, PBEsol, RPBE and PBEsol+SOC, at 450 eV, with the datasets F and Ir, about 13 Å of vacuum and no dipole correction. The structure is r²SCAN's, and in PBEsol and RPBE it's scaled evenly to that method's own bulk volume, without being relaxed again. PBEsol+SOC adds spin–orbit coupling to PBEsol's converged potential, without further self-consistency. The self-consistent run, which gives the work function, has a Gaussian smearing of 0.06 eV, and k-points that span 60 Å or more. In its fixed potential we took the bands and their slopes at 1490 k-points in r²SCAN, on a mesh that is 3 times as fine near the Fermi level. Our own script then continued each level linearly across its cell of that mesh, found the chemical potential at 300 K, and averaged the number of open channels over the electrons' energies. The bulk's values are calculated likewise, along the same direction. The nominal thickness is that of a layer that holds the conductor's atoms at the bulk's mean volume for an atom. The adsorption energy is over the bare film and half of a molecule of F2, at 0 K and with no zero-point energy, so a negative one binds. 1 fΩ m² is 10⁻¹⁵ Ω m², and one quantum is 77.5 µS.", "structure_found_by": "It's a flat cut through the crystal. It keeps r²SCAN's bulk lattice along its plane, in the shortest repeat. PBEsol relaxed all its atoms, both as cut and from a shaken start with no symmetry. The shaken one ended no lower, to within 4 meV, so r²SCAN then relaxed the other. Longer repeats and other packings weren't searched, so it needn't be the lowest form, and a real film might reconstruct or break up. One F atom in each 2 of those repeats was then set on the upper face at 6 places in turn, and the whole film was shaken and relaxed in PBEsol. Those ended up to 0.16 eV apart, and r²SCAN relaxed the lowest, in any symmetry that it nearly had and that cost it no energy. It did the same for the next that was over 0.02 eV higher, and this is the lower of the two. Other coverages, other orders and starts beneath the face weren't tried. The cover has one atom in every 2 repeats of the bare film, or 7.8 per nm². It's perfectly ordered, so it changes the bands but scatters nothing. Its atoms lie 2.7 Å apart, in rows that are 4.7 Å apart and run at 60° to [10-1] and 30° to [1-21]. r²SCAN's relaxation has 0.1 eV of smearing, and k-points that span 40 Å or more. With those it also tried a start with parallel moments and one with mixed signs. No moment of 0.1 μB stayed that lowers the cell by 3 meV, so the final runs start with no spin.", "tests": "Our sums gave free electrons' exact conductance within 1% in one, two and three dimensions, but they can miscount at a node or a small gap, usually upwards, unless the mesh there is very fine. Several metals' bulk conductances are within about 1% of those that a second code, our DFT code, gave by another method, and CoSi's and CuAl2's within 3%. A finer mesh moved most tested bulks' by at most about 1%. In seven films, of Cu, Ru, Mo, NiAl, MoP, CoSi and NbAs, a cutoff of 600 eV, 5 Å more vacuum, denser k-points or a finer mesh for the bands moved r²SCAN's conductance by at most 1.1%, its excess energy by 0.4% and its work function by 0.03 eV (0.7%). ", "lab_check": "The conductance hasn't been checked against measurements. The work functions missed our check, on 24 clean faces of ten elements, in films of 1.5 nm or more, against Derry, Kern and Worth's recommended values (as arXiv:1902.07811 quotes them). On average r²SCAN's were 0.28 eV (5.9%) off, PBEsol's 0.20 eV (4.2%) and RPBE's 0.41 eV (8.7%), mostly too low, where our mark was 5%. Their changes between faces were 38 to 43% off, against a mark of 35%, though about 89% had the right sign.", "results": {"r²SCAN": {"ballistic_conductance_along": {"[10-1]": {"in_quanta_of_2e2_over_h_per_nm_of_width": 13.4, "per_area_of_the_cross_section_per_fOhm_m2": 1.56, "the_bulk's_per_fOhm_m2": 2.01, "over_the_bulk's": 0.778, "over_the_bare_film's": 0.727, "quanta_with_the_chemical_potential_shifted_by_eV": {"-0.2": 14.1, "-0.1": 13.7, "+0.1": 14.1, "+0.2": 14.2}, "conductivity_over_the_bulk's_if_all_states_had_one_lifetime": 0.582}, "[1-21]": {"in_quanta_of_2e2_over_h_per_nm_of_width": 14.3, "per_area_of_the_cross_section_per_fOhm_m2": 1.67, "the_bulk's_per_fOhm_m2": 1.99, "over_the_bulk's": 0.838, "over_the_bare_film's": 0.799, "quanta_with_the_chemical_potential_shifted_by_eV": {"-0.2": 14.4, "-0.1": 14.3, "+0.1": 14.8, "+0.2": 14.4}, "conductivity_over_the_bulk's_if_all_states_had_one_lifetime": 0.663}}, "density_of_states_at_the_chemical_potential_per_eV_and_atom_of_the_conductor": 0.996, "the_bulk's_density_of_states": 0.876, "mean_of_the_two_faces'_work_functions_eV": 6.41, "adsorption_energy_eV_per_atom": -2.58}, "PBEsol": {"lengths_scaled_by": 0.9951, "ballistic_conductance_along": {"[10-1]": {"in_quanta_of_2e2_over_h_per_nm_of_width": 13.7, "per_area_of_the_cross_section_per_fOhm_m2": 1.6, "the_bulk's_per_fOhm_m2": 2.04, "over_the_bulk's": 0.783, "over_the_bare_film's": 0.731, "quanta_with_the_chemical_potential_shifted_by_eV": {"-0.2": 14.4, "-0.1": 14.0, "+0.1": 14.6, "+0.2": 14.2}, "conductivity_over_the_bulk's_if_all_states_had_one_lifetime": 0.579}, "[1-21]": {"in_quanta_of_2e2_over_h_per_nm_of_width": 14.6, "per_area_of_the_cross_section_per_fOhm_m2": 1.7, "the_bulk's_per_fOhm_m2": 2.02, "over_the_bulk's": 0.84, "over_the_bare_film's": 0.8, "quanta_with_the_chemical_potential_shifted_by_eV": {"-0.2": 14.8, "-0.1": 14.6, "+0.1": 15.2, "+0.2": 14.7}, "conductivity_over_the_bulk's_if_all_states_had_one_lifetime": 0.653}}, "density_of_states_at_the_chemical_potential_per_eV_and_atom_of_the_conductor": 1.06, "the_bulk's_density_of_states": 0.895, "mean_of_the_two_faces'_work_functions_eV": 6.33, "adsorption_energy_eV_per_atom": -2.45}, "RPBE": {"lengths_scaled_by": 1.0091, "ballistic_conductance_along": {"[10-1]": {"in_quanta_of_2e2_over_h_per_nm_of_width": 13.5, "per_area_of_the_cross_section_per_fOhm_m2": 1.56, "the_bulk's_per_fOhm_m2": 1.99, "over_the_bulk's": 0.782, "over_the_bare_film's": 0.734, "quanta_with_the_chemical_potential_shifted_by_eV": {"-0.2": 14.2, "-0.1": 14.0, "+0.1": 14.3, "+0.2": 13.7}, "conductivity_over_the_bulk's_if_all_states_had_one_lifetime": 0.575}, "[1-21]": {"in_quanta_of_2e2_over_h_per_nm_of_width": 14.4, "per_area_of_the_cross_section_per_fOhm_m2": 1.66, "the_bulk's_per_fOhm_m2": 1.98, "over_the_bulk's": 0.839, "over_the_bare_film's": 0.805, "quanta_with_the_chemical_potential_shifted_by_eV": {"-0.2": 14.4, "-0.1": 14.6, "+0.1": 14.9, "+0.2": 14.1}, "conductivity_over_the_bulk's_if_all_states_had_one_lifetime": 0.649}}, "density_of_states_at_the_chemical_potential_per_eV_and_atom_of_the_conductor": 1.14, "the_bulk's_density_of_states": 0.967, "mean_of_the_two_faces'_work_functions_eV": 6.17, "adsorption_energy_eV_per_atom": -2.22}, "PBEsol+SOC": {"lengths_scaled_by": 0.9951, "ballistic_conductance_along": {"[10-1]": {"in_quanta_of_2e2_over_h_per_nm_of_width": 12.8, "per_area_of_the_cross_section_per_fOhm_m2": 1.49, "the_bulk's_per_fOhm_m2": 1.94, "over_the_bulk's": 0.768, "over_the_bare_film's": 0.738, "quanta_with_the_chemical_potential_shifted_by_eV": {"-0.2": 12.8, "-0.1": 13.0, "+0.1": 13.2, "+0.2": 12.3}, "conductivity_over_the_bulk's_if_all_states_had_one_lifetime": 0.494}, "[1-21]": {"in_quanta_of_2e2_over_h_per_nm_of_width": 13.9, "per_area_of_the_cross_section_per_fOhm_m2": 1.62, "the_bulk's_per_fOhm_m2": 1.92, "over_the_bulk's": 0.845, "over_the_bare_film's": 0.823, "quanta_with_the_chemical_potential_shifted_by_eV": {"-0.2": 13.6, "-0.1": 13.9, "+0.1": 14.2, "+0.2": 13.1}, "conductivity_over_the_bulk's_if_all_states_had_one_lifetime": 0.574}}, "density_of_states_at_the_chemical_potential_per_eV_and_atom_of_the_conductor": 1.18, "the_bulk's_density_of_states": 0.91}}, "agreement_on_the_conductance_per_area": {"[10-1]": {"range_across_methods_as_percent_of_their_mean": 7, "it_is": "below the bulk's in every method"}, "[1-21]": {"range_across_methods_as_percent_of_their_mean": 5, "it_is": "below the bulk's in every method"}}, "inside_the_film": {"about": "In r²SCAN. The shares of the conductance along [10-1] weigh each state by its projections on the atoms' spheres, which favour d orbitals.", "layers": 3, "spacings_of_the_top_layers_in_the_bulk_and_here_A": [[2.224, 2.147], [2.224, 2.173]], "the_cover": {"atoms_per_nm2": 7.8, "height_over_the_conductor's_highest_atom_A": 1.93, "bonds_within_1.25_times_its_shortest_A": {"Ir": [1.93]}, "percent_of_the_conductance": 2.0}, "percent_of_the_conductance_by_layer_from_the_top": [["Ir2", 33.1], ["Ir2", 31.7], ["Ir2", 33.3]]}, "structure_in_r²SCAN": {"repeat_A": [[4.086, 2.3591, 0.0], [-1.362, 2.3591, 0.0]], "currents'_directions": {"[10-1]": [1.0, 0.0, 0.0], "[1-21]": [0.0, -1.0, 0.0]}, "atoms_A": [["Ir", 2.789, 1.69, 7.461], ["Ir", 1.419, 0.899, 9.623], ["Ir", 0.069, 0.119, 11.812], ["Ir", 4.128, 4.036, 7.476], ["Ir", 2.789, 3.263, 9.659], ["Ir", 1.433, 2.48, 11.763], ["F", 0.117, 0.147, 13.742]]}, "run_times": ["r²SCAN relaxation of a bulk crystal, in VASP, 2 runs (1 atoms): 13 to 29 s each on 16 vCPUs (AMD EPYC).", "r²SCAN bands of a bulk crystal, in VASP (1 atoms): 200 s on 16 vCPUs (AMD EPYC).", "PBEsol relaxation of a bulk crystal, in VASP, 2 runs (1 atoms): 6 to 26 s each on 16 vCPUs (AMD EPYC).", "PBEsol bands of a bulk crystal, in VASP (1 atoms): 95 s on 16 vCPUs (AMD EPYC).", "RPBE relaxation of a bulk crystal, in VASP, 2 runs (1 atoms): 7 to 15 s each on 16 vCPUs (AMD EPYC).", "RPBE bands of a bulk crystal, in VASP (1 atoms): 379 s on 16 vCPUs (AMD EPYC).", "PBEsol bands with spin–orbit coupling of a bulk crystal, in VASP (1 atoms): 740 s on 16 vCPUs (AMD EPYC).", "PBEsol relaxation of a film, in VASP, 10 runs (3 to 7 atoms): 29 to 806 s each on 16 vCPUs (AMD EPYC, Intel Xeon).", "r²SCAN relaxation of a film, in VASP, 3 runs (3 to 7 atoms): 61 to 540 s each on 16 vCPUs (AMD EPYC, Intel Xeon).", "r²SCAN single point of a film, in VASP, 7 runs (3 to 7 atoms): 61 to 623 s each on 16 vCPUs (AMD EPYC, Intel Xeon).", "r²SCAN bands of a film, in VASP, 2 runs (3 to 7 atoms): 669 to 8,335 s each on 16 vCPUs (AMD EPYC).", "r²SCAN single point of a bulk crystal, in VASP (1 atoms): 42 s on 16 vCPUs (AMD EPYC).", "PBEsol bands of a film, in VASP, 2 runs (3 to 7 atoms): 280 to 2,352 s each on 16 vCPUs (AMD EPYC, Intel Xeon).", "PBEsol single point of a bulk crystal, in VASP (1 atoms): 28 s on 16 vCPUs (Intel Xeon).", "RPBE bands of a film, in VASP, 2 runs (3 to 7 atoms): 329 to 1,648 s each on 16 vCPUs (AMD EPYC).", "RPBE single point of a bulk crystal, in VASP (1 atoms): 20 s on 16 vCPUs (Intel Xeon).", "PBEsol bands with spin–orbit coupling of a film, in VASP, 2 runs (3 to 7 atoms): 910 to 5,499 s each on 16 vCPUs (AMD EPYC).", "PBEsol relaxation of a film, in VASP, which ended unfinished, 2 runs (7 atoms): 1,053 to 1,120 s each on 16 vCPUs (AMD EPYC).", "r²SCAN relaxation of a molecule, in VASP, 2 runs (2 atoms): 22 to 31 s each on 16 vCPUs (AMD EPYC).", "r²SCAN single point of a molecule, in VASP (2 atoms): 42 s on 16 vCPUs (AMD EPYC).", "PBEsol single point of a film, in VASP (3 atoms): 22 s on 16 vCPUs (AMD EPYC).", "PBEsol relaxation of a molecule, in VASP, 2 runs (2 atoms): 6 to 47 s each on 16 vCPUs (AMD EPYC).", "PBEsol single point of a molecule, in VASP (2 atoms): 12 s on 16 vCPUs (AMD EPYC).", "RPBE single point of a film, in VASP (3 atoms): 38 s on 16 vCPUs (Intel Xeon).", "RPBE relaxation of a molecule, in VASP, 2 runs (2 atoms): 8 to 17 s each on 16 vCPUs (AMD EPYC).", "RPBE single point of a molecule, in VASP (2 atoms): 12 s on 16 vCPUs (AMD EPYC)."]}